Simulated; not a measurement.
{"material": "amorphous SiO₂/largely crystalline HfO₂ with an oxide layer of 75% B and 25% Sm", "family": "dipole layers between amorphous silica and largely crystalline hafnia", "design": {"dopant": "Sm", "codopant": "B", "share": 75}, "added_cations_1e14_per_cm2": {"B": 5.44, "Sm": 1.81}, "method": "Learned potentials made this structure. NEP89 quenched the two films, and PET-MAD relaxed them, and then, with every mass set to 25 u, melted the middle of the stack at 5000 K, held it at 3200 K for 4.5 ps, cooled it to 1400 K in 9 ps and then to 100 K, and relaxed it. r²SCAN in our DFT code at 500 eV (PAW, Γ point, dipole correction) then relaxed it for up to 12 steps, towards 0.12 eV/Å. Atoms tagged 0 stayed where the potentials put them, and those tagged 2 moved as one body. The undoped stacks' and crystalline oxides' values were calculated beforehand in our DFT code, with the same PAW files. A threshold shift is the vacuum step of a blank, which is the same stack with a layer of HfO₂, less this stack's. The learned potential is poor for open 4f shells, so it melted Y in place of Sm, and only the DFT relaxation tells the two apart. There Sm is trivalent, with its 4f electrons held in the core, so their levels are left out of the gap.", "check_against_measurements": "This method missed its check: for six elements, differences between mean shifts were 0.32 V off, where 0.25 was allowed and predicting no change gives 0.44. That supports a large change's direction, and not its size. The other quantities are unchecked. No measured shift was compared for B. No measured shift was compared for Sm.", "limits": "There is no silicon channel, gate metal or fixed charge, and the layer was put at the interface by hand. The potentials have no explicit long-range electrostatics. PET-MAD's energies favour large dipoles more than r²SCAN's do, so it probably exaggerates differences between layers. The slab's free faces can set its gap. The melt's height is fixed by an assumed volume for each oxide, which the added thickness mostly repeats.", "note": "This is one small glass. Its step scatters from glass to glass by 0.6 to 1.2 V, depending on the layer, so only the mean of many is a prediction. A state's shares are as our DFT code divides it among the atoms, and another division would give other shares.", "caution": "Some of these results are doubtful; see the notes after them.", "zero_of_the_shifts": "The blank only adds HfO₂ to HfO₂, which should shift nothing, yet its vacuum step lies 0.26 ± 0.05 V from that of the stack with no layer, for an unknown cause. So the zero of these shifts is unsure by about that much, and those from the blank were mostly more negative than the measured ones. This layer's mean shift is negative from the blank and positive from the stack with no layer, so the calculation doesn't show which way it moves a threshold.", "threshold_shift_of_all_cells_V": {"mean": -0.208, "standard_error": 0.078, "cells": 127, "mean_from_the_stack_with_no_layer": 0.052}, "r2SCAN": {"vacuum_step_hafnia_less_silica_eV": -1.714, "slab_gap_eV": 4.062, "highest_filled_state_shares": {"O": 0.94, "Si": 0.02, "Hf": 0.01, "B": 0.02, "Sm": 0.02}, "lowest_empty_state_shares": {"O": 0.4, "Si": 0.0, "Hf": 0.6, "B": 0.0, "Sm": 0.0}, "threshold_shift_V": 0.707, "largest_force_left_eV_per_angstrom": 0.325, "dopants": {"B": {"effective_coordination_number": 2.97, "oxygen_bond_angstrom": 1.377, "share_of_its_oxygens_on_Si": 0.24, "share_of_its_oxygens_on_Hf": 0.65}, "Sm": {"effective_coordination_number": 4.83, "oxygen_bond_angstrom": 2.284, "share_of_its_oxygens_on_Si": 0.27, "share_of_its_oxygens_on_Hf": 0.64}}, "Si_O_Si_bridges": 45, "oxygens_on_one_Si": 6, "O_O_bonds": 0}, "structure_from_the_learned_potentials": {"cell_angstrom": [10.5, 10.5, 29.0], "elements": "O Si O Si O O O O O O Si O Si O O O O Si O Si O O O Si O O Si O O O O Si Si Si O O Si O Si O O O O O O O Si Si Si O Si O Si Si O Si O O O O Si O Si Si O O O O O O Si O O Hf O O Hf Hf Hf Hf O Hf O O Hf O Hf Hf Hf Hf O Hf O O O Hf O O Hf Hf O O O O O O O O O O O Hf Hf O O O O O Hf O Hf Hf O Hf Hf O O O Hf O O O O O O O Hf O O O O O O O O O B O O O B O O B B O B O O O Sm O Sm B", "tags": "01110011101001001010010001100110000011100011000111010000011110111111101121121222211212222111122112211222212212121121222121121112222112111112121111111111111111111111", "positions_angstrom": [[3.092, 1.121, 7.67], [0.631, 9.39, 10.531], [5.358, 5.893, 9.879], [5.847, 8.906, 10.869], [2.183, 6.984, 5.879], [3.866, 6.94, 7.92], [1.767, 2.154, 9.729], [10.132, 8.527, 9.563], [3.39, 0.768, 11.741], [9.058, 6.115, 8.588], [3.3, 9.602, 11.722], [5.565, 9.463, 7.512], [1.804, 0.98, 8.636], [0.381, 4.019, 10.603], [3.583, 2.873, 5.856], [0.832, 9.074, 6.518], [9.711, 1.769, 9.871], [8.568, 6.41, 7.078], [1.648, 10.141, 9.503], [7.041, 9.083, 8.074], [3.903, 4.361, 8.153], [10.02, 10.054, 11.5], [1.005, 6.893, 8.191], [4.42, 4.039, 6.639], [9.868, 6.897, 6.189], [5.982, 7.603, 11.799], [6.751, 1.109, 11.618], [9.535, 0.22, 5.51], [8.294, 2.97, 8.139], [0.297, 1.903, 12.187], [4.292, 9.136, 10.473], [8.001, 0.454, 6.042], [0.483, 0.132, 6.244], [3.167, 1.306, 6.065], [6.786, 10.088, 5.304], [8.024, 4.979, 6.455], [3.115, 4.761, 11.71], [6.956, 5.371, 12.09], [8.128, 4.311, 12.322], [7.524, 7.674, 7.32], [7.779, 2.079, 5.864], [0.487, 0.898, 7.691], [6.895, 8.822, 9.637], [0.198, 6.492, 10.767], [7.997, 10.326, 7.572], [5.934, 3.531, 6.846], [3.774, 6.914, 6.275], [8.276, 2.479, 9.68], [0.464, 2.435, 10.645], [1.814, 8.914, 11.547], [7.532, 3.424, 6.788], [4.382, 5.549, 12.339], [3.947, 5.738, 9.026], [5.308, 9.598, 5.915], [4.627, 8.132, 5.564], [0.841, 7.464, 6.667], [4.285, 0.281, 5.498], [7.079, 1.437, 10.038], [6.332, 10.086, 11.83], [9.794, 1.543, 16.055], [9.708, 0.722, 12.555], [4.343, 5.45, 5.811], [10.304, 6.94, 9.286], [5.67, 6.06, 11.483], [8.177, 3.603, 10.847], [1.745, 5.132, 12.512], [3.379, 3.156, 11.75], [2.883, 5.431, 10.217], [8.166, 1.207, 12.424], [1.712, 0.873, 5.433], [0.348, 5.195, 11.692], [7.849, 3.48, 13.643], [3.767, 3.121, 21.689], [6.553, 8.421, 18.118], [1.95, 2.151, 15.762], [8.967, 8.367, 23.643], [1.498, 8.456, 17.054], [10.264, 3.116, 23.272], [2.353, 8.369, 22.171], [5.016, 3.117, 23.273], [6.488, 10.117, 21.881], [6.622, 1.417, 18.407], [5.587, 3.334, 18.705], [9.016, 6.616, 21.686], [9.163, 10.054, 19.604], [8.967, 1.369, 23.643], [10.264, 6.616, 23.271], [10.265, 10.116, 23.272], [7.601, 1.366, 22.168], [0.996, 5.118, 17.448], [2.554, 8.386, 20.14], [3.796, 2.916, 19.552], [8.096, 3.133, 18.015], [9.016, 10.115, 21.686], [3.718, 8.369, 23.647], [6.782, 4.917, 18.327], [10.338, 5.194, 19.216], [3.718, 4.873, 23.648], [2.352, 4.87, 22.172], [3.606, 6.722, 19.51], [2.986, 8.38, 15.956], [0.908, 4.867, 23.694], [3.718, 1.37, 23.646], [8.968, 4.868, 23.644], [1.239, 6.618, 21.883], [5.597, 10.207, 17.125], [9.018, 3.117, 21.685], [6.161, 8.366, 23.692], [7.905, 1.439, 20.038], [6.489, 3.116, 21.883], [3.056, 2.398, 17.734], [5.015, 10.116, 23.273], [1.062, 1.295, 17.397], [7.745, 8.379, 20.064], [6.16, 1.366, 23.694], [5.006, 1.053, 19.52], [1.238, 3.117, 21.884], [1.239, 10.119, 21.883], [7.602, 4.866, 22.168], [6.956, 5.143, 16.27], [2.351, 1.368, 22.172], [9.204, 6.795, 19.614], [10.272, 1.133, 19.102], [7.601, 8.367, 22.168], [3.535, 10.117, 19.566], [2.94, 4.788, 19.922], [5.324, 6.185, 18.663], [3.767, 10.118, 21.688], [5.015, 6.616, 23.272], [6.488, 6.616, 21.881], [3.767, 6.62, 21.688], [7.906, 4.869, 20.035], [9.944, 0.176, 14.064], [0.91, 8.367, 23.695], [8.508, 6.765, 15.418], [2.528, 1.396, 20.11], [9.463, 3.124, 19.45], [7.915, 6.758, 18.109], [0.213, 6.9, 16.394], [0.91, 1.366, 23.696], [2.15, 6.733, 18.102], [6.16, 4.866, 23.694], [4.868, 8.6, 19.147], [3.827, 8.993, 13.078], [6.376, 7.529, 16.168], [5.644, 0.163, 14.774], [5.937, 0.52, 16.001], [7.798, 10.094, 18.157], [2.172, 10.146, 18.057], [0.378, 10.047, 16.204], [2.629, 3.017, 16.538], [2.571, 4.374, 16.495], [9.551, 5.077, 12.625], [4.079, 1.954, 11.837], [9.638, 6.179, 15.902], [5.459, 2.035, 12.003], [7.265, 6.465, 15.958], [0.52, 3.193, 18.065], [10.251, 8.436, 19.055], [6.602, 1.704, 16.36], [4.773, 8.721, 14.857], [9.818, 4.836, 16.136], [8.256, 3.166, 15.641], [10.151, 0.406, 15.379]]}, "structure_after_r2SCAN": {"cell_angstrom": [10.5, 10.5, 29.0], "elements": "O Si O Si O O O O O O Si O Si O O O O Si O Si O O O Si O O Si O O O O Si Si Si O O Si O Si O O O O O O O Si Si Si O Si O Si Si O Si O O O O Si O Si Si O O O O O O Si O O Hf O O Hf Hf Hf Hf O Hf O O Hf O Hf Hf Hf Hf O Hf O O O Hf O O Hf Hf O O O O O O O O O O O Hf Hf O O O O O Hf O Hf Hf O Hf Hf O O O Hf O O O O O O O Hf O O O O O O O O O B O O O B O O B B O B O O O Sm O Sm B", "tags": "01110011101001001010010001100110000011100011000111010000011110111111101121121222211212222111122112211222212212121121222121121112222112111112121111111111111111111111", "positions_angstrom": [[3.092, 1.121, 7.67], [0.612, 9.415, 10.549], [5.383, 5.942, 9.821], [5.808, 9.039, 10.864], [2.183, 6.984, 5.879], [3.866, 6.94, 7.92], [1.788, 2.176, 9.701], [10.122, 8.532, 9.59], [3.269, 0.88, 11.772], [9.058, 6.115, 8.588], [3.254, 9.726, 11.722], [5.565, 9.463, 7.512], [1.804, 0.98, 8.636], [0.476, 4.076, 10.608], [3.583, 2.873, 5.856], [0.832, 9.074, 6.518], [9.741, 1.837, 9.883], [8.568, 6.41, 7.078], [1.631, 10.156, 9.518], [7.041, 9.083, 8.074], [3.903, 4.361, 8.153], [10.02, 10.117, 11.523], [1.005, 6.893, 8.191], [4.42, 4.039, 6.639], [9.868, 6.897, 6.189], [5.774, 7.727, 11.791], [6.766, 1.189, 11.698], [9.535, 0.22, 5.51], [8.294, 2.97, 8.139], [0.332, 1.988, 12.179], [4.284, 9.388, 10.453], [8.001, 0.454, 6.042], [0.483, 0.132, 6.244], [3.167, 1.306, 6.065], [6.786, 10.088, 5.304], [8.024, 4.979, 6.455], [3.187, 4.819, 11.73], [7.217, 5.764, 11.814], [8.102, 4.479, 12.18], [7.524, 7.674, 7.32], [7.779, 2.079, 5.864], [0.487, 0.898, 7.691], [6.869, 8.876, 9.652], [0.154, 6.506, 10.801], [7.997, 10.326, 7.572], [5.934, 3.531, 6.846], [3.774, 6.914, 6.275], [8.293, 2.507, 9.682], [0.513, 2.492, 10.632], [1.804, 8.951, 11.56], [7.532, 3.424, 6.788], [4.557, 5.475, 12.293], [3.947, 5.738, 9.026], [5.308, 9.598, 5.915], [4.627, 8.132, 5.564], [0.841, 7.464, 6.667], [4.285, 0.281, 5.498], [7.122, 1.469, 10.111], [6.393, 10.127, 11.915], [10.474, 2.154, 15.674], [9.751, 0.811, 12.564], [4.343, 5.45, 5.811], [10.3, 6.944, 9.295], [5.732, 6.163, 11.402], [8.195, 3.714, 10.756], [1.823, 5.239, 12.538], [3.342, 3.218, 11.746], [2.915, 5.498, 10.246], [8.208, 1.318, 12.472], [1.712, 0.873, 5.433], [0.425, 5.225, 11.719], [7.576, 3.741, 13.469], [4.524, 3.844, 21.383], [7.257, 9.143, 17.835], [2.716, 2.822, 15.43], [9.724, 9.09, 23.338], [2.166, 9.144, 16.972], [11.021, 3.839, 22.966], [3.11, 9.091, 21.865], [5.773, 3.839, 22.967], [7.245, 10.839, 21.576], [7.339, 2.132, 18.084], [6.302, 4.043, 18.362], [9.774, 7.338, 21.38], [9.895, 10.78, 19.29], [9.724, 2.092, 23.338], [11.021, 7.338, 22.966], [11.022, 10.838, 22.967], [8.358, 2.089, 21.862], [1.677, 5.813, 17.083], [3.265, 9.12, 19.81], [4.528, 3.635, 19.243], [8.791, 3.837, 17.653], [9.773, 10.838, 21.38], [4.475, 9.092, 23.341], [7.49, 5.628, 17.994], [11.024, 5.866, 18.878], [4.475, 5.596, 23.342], [3.109, 5.592, 21.866], [4.323, 7.43, 19.213], [3.756, 9.037, 16.004], [1.665, 5.59, 23.388], [4.475, 2.092, 23.34], [9.725, 5.591, 23.338], [1.996, 7.341, 21.577], [6.277, 10.889, 16.899], [9.775, 3.84, 21.379], [6.918, 9.088, 23.386], [8.637, 2.161, 19.718], [7.246, 3.839, 21.577], [3.727, 3.187, 17.443], [5.772, 10.838, 22.967], [1.74, 1.999, 17.007], [8.494, 9.097, 19.761], [6.917, 2.089, 23.388], [5.742, 1.781, 19.218], [1.996, 3.84, 21.578], [1.996, 10.841, 21.578], [8.359, 5.589, 21.862], [7.694, 5.887, 15.943], [3.108, 2.091, 21.866], [9.923, 7.489, 19.3], [11.0, 1.854, 18.78], [8.358, 9.09, 21.863], [4.275, 10.845, 19.242], [3.689, 5.496, 19.666], [6.028, 6.881, 18.343], [4.524, 10.841, 21.382], [5.772, 7.339, 22.966], [7.245, 7.339, 21.575], [4.524, 7.342, 21.382], [8.606, 5.59, 19.714], [10.058, 0.368, 14.094], [1.667, 9.09, 23.39], [9.221, 7.552, 15.106], [3.283, 2.12, 19.821], [10.164, 3.83, 19.091], [8.64, 7.475, 17.804], [0.919, 7.648, 16.121], [1.667, 2.089, 23.39], [2.787, 7.353, 17.902], [6.917, 5.588, 23.388], [5.605, 9.288, 18.92], [3.823, 9.177, 13.081], [7.092, 8.251, 15.903], [6.171, 0.769, 14.533], [6.557, 1.163, 15.728], [8.532, 10.807, 17.852], [2.862, 10.931, 17.79], [1.0, 10.656, 16.032], [3.334, 3.742, 16.207], [3.239, 5.094, 16.107], [9.628, 4.968, 12.676], [4.029, 2.02, 11.832], [10.354, 6.951, 15.578], [5.409, 2.057, 11.94], [7.998, 7.219, 15.67], [1.146, 3.892, 17.636], [10.986, 9.142, 18.768], [7.291, 2.319, 16.033], [5.349, 9.23, 14.521], [10.537, 5.602, 15.731], [8.934, 3.876, 15.182], [10.63, 0.876, 15.22]]}, "notes_on_the_results": {"known_limit": "Where our DFT code holds a lanthanide's 4f shell in the core, it uses pslibrary's PAW files with an added f projector. That projector was set by agreement with VASP, so a repeat in VASP isn't wholly independent. "}, "run_times": ["melt and quench of 2 cells with the learned potential PET-MAD, 64 runs (164 atoms): 2,184 to 7,458 s each on 4 vCPUs (AMD EPYC, Intel Xeon).", "r²SCAN relaxation in our DFT code, 128 runs (164 atoms): 127 to 865 s each on 16 vCPUs (AMD EPYC, Intel Xeon).", "HSE06 single point in our DFT code, 4 runs (164 atoms): 640 to 742 s each on 16 vCPUs (AMD EPYC, Intel Xeon)."]}